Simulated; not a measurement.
{"film": "amorphous In–Ga oxide (In:Ga = 1:5)", "defect": "an added water molecule", "series": "Water molecules in amorphous In–Ga oxide (In:Ga = 1:5), from site to site", "method": "Plane-wave PAW DFT in our DFT code, at the one k-point (¼, ¼, ¼) and at the film's own fixed lattice. r²SCAN found the structures, with the middle of a smooth cutoff at 330 eV in the searches and then at 540 eV. HSE06, DD-PBE0 and HISS are single points at those structures, at 510 eV. DD-PBE0 has 1/ε∞ = 0.298 of exact exchange, by the film's calculated ε∞, and HISS is a double range-separated hybrid. An even number of electrons was relaxed without spin, and then tested for a lower magnetic state in r²SCAN, but not in the hybrids. \"HSE06, relaxed\" is no single point, but has each structure converged again in HSE06. At each charge DFT relaxed starting structures about the site. Where a first round of those gave a form of the wanted sort, with an even number of electrons, a learned potential proposed more. The lowest form of that sort was taken, which needn't be the lowest in the cell. Where hops were searched, it then settled, step by step, into any lower minimum that it reaches with its charge kept, either over less than 0.2 eV or, if that minimum is no hop away, by a way no higher than its lowest hop. The film wasn't annealed about it. Only the neutral molecule was searched, whole or split into two hydroxyls. For those, each H in turn was also tried on every O within 6 Å of the chosen one, so they needn't be neighbours. The first starts lay within about 3.5 Å of the chosen O, and were followed wherever they relaxed to. No dispersion correction was added, which would lower a molecule's energy in the film. Its turning and rattling are treated as harmonic vibrations, which is crude in a wide void. A formation energy counts from the free molecule at rest. The edges are from a 2×2×2 mesh through Γ. Electrons that spread over more than a quarter of the atoms are the band's, and give no value. Atoms' charges and spins, lengths and harmonic wavenumbers are r²SCAN's, the last with all but the defect's own atoms held. A free energy adds the ideal gases, those atoms' modes and an O₂'s spin states, less the chosen O's three modes for each O of the film that those atoms include or replace, and no other change in the film's vibrations or edges. To see whether the glass itself had relaxed, each of r²SCAN's forms was undone and relaxed, which can miss a gain. A form one hop away wasn't, and may include one. It's the end of a hop that was recorded, and others may end lower. In, Ga and Zn count as bonded to O, F or N within 2.65, 2.35 and 2.5 Å, and to Cl within 0.35 more. Two anions are bonded within 2.1 Å, or 2.3 with Cl. A metal's count of O leaves out an added O₂. Its bond to O is broken or made if it passes that length by 0.15 Å on both sides. Coordinates are in Å from the middle of the defect's anions, or from the O that has most of a lone hole, as are a form's distances to the chosen site and to other forms. The film's change leaves out any atom that is added or taken out, with its bonds.", "film's_making": "The film is modelled by 8 cubic, periodic and stoichiometric cells of 180 atoms, with no surface and no hydrogen of their own. A learned potential cooled each from a melt, at 10 K/ps from 1,900 to 700 K, at no pressure. r²SCAN relaxed the cells to zero pressure, though a cube keeps a shear stress of about 1 GPa, and aged them: it put a vacancy (neutral, and +2) or a proton at each O, or a hydride beside each metal atom, relaxed, undid that and relaxed again, and kept any form that was over 0.04 eV lower with no O–O or metal–metal bond. A wider search can still find lower ones. A sputtered or ALD film isn't made so, and its structure may differ.", "known_errors": "At 30 sites of ten such defects in three compositions, r²SCAN's search was repeated with up to twice the starts and other random shakes. Of their 55 forms, 51 kept their energy within 0.05 eV. The other four differed by 0.3 to 0.5 eV (20 to 35% of r²SCAN's mean gap), two each way, so a search can miss a lower form. In cells four times as large, relaxed again in r²SCAN at the lower cutoff and with no new search, 55 formation energies moved by 0.13 eV, and 39 levels by 0.12 (root mean squares; both about 9% of that gap). Those of charged added O, of two holes and of two trapped electrons moved by up to 0.5. At the same structures, 16 r²SCAN levels differed in VASP by 0.04 eV, and 47 formation energies by 0.08 (root mean squares; 3 and 6% of that gap).", "lab_check": "No energy or level of this defect in an amorphous film was compared with a measurement, so those and their trends with composition are unchecked. In crystals, the enthalpies of making Zn(OH)₂, GaOOH and In(OH)₃ from their metals' oxides and water vapour were compared with measured ones, at 298 K and with r²SCAN's harmonic modes. HSE06's were 20% off (0.14 eV for each H₂O; a root mean square), within our bar of 0.2 eV, DD-PBE0's 19%, HISS's 18% and r²SCAN's 6%. HSE06's changes between metals were off by 97% of the measured changes (0.2 eV), which misses our bar of 50%, mostly as it binds GaOOH's water too weakly. The other hybrids' were about as far off, and r²SCAN's by 25%.", "cell": {"atoms": "In12 Ga60 O108", "side_Å": 12.98, "film's_density_g/cm³": 5.5}, "site": "cell 2, site 86, an O that was chosen beside its cell's widest void", "cell's_gap_eV": {"r²SCAN": 2.07, "HSE06": 3.18, "DD-PBE0": 4.38, "HISS": 4.22, "HSE06, relaxed": 3.21}, "charges": [{"charge": "0", "starting_structures": "185", "it_is": "two hydroxyls", "its_anions": [{"atom": "O", "its_metals_(and_how_many_O_each_has)": "Ga at 1.85 Å (4 O), Ga at 2.17 Å (5 O)", "Bader_charge_e": -1.3}, {"atom": "O", "its_metals_(and_how_many_O_each_has)": "Ga at 1.87 Å (4 O), Ga at 1.94 Å (4 O)", "Bader_charge_e": -1.33}], "hydrogen": [{"nearest_O_Å": 1.034, "next_O_Å": 1.48, "between_those_O_Å": 2.5, "nearest_O's_metals": "Ga at 1.87 Å (4 O), Ga at 1.94 Å (4 O)", "other_H_Å": 3.796, "Bader_charge_e": 0.65}, {"nearest_O_Å": 0.983, "next_O_Å": 1.83, "between_those_O_Å": 2.8, "nearest_O's_metals": "Ga at 1.85 Å (4 O), Ga at 2.17 Å (5 O)", "other_H_Å": 3.796, "Bader_charge_e": 0.61}], "from_the_chosen_site_Å": 5.76, "film's_change": {"furthest_move": "In by 1.67 Å", "move_over_0.5_Å": "1 In, 3 Ga and 2 O", "bonds_broken": "2 In–O and 2 Ga–O", "bonds_made": "1 In–O and 1 Ga–O"}, "its_own_atoms'_wavenumbers_cm⁻¹": [3359, 2418, 1337, 1115, 973, 797, 587, 575, 451, 348, 277, 244], "formation_energy_eV": {"r²SCAN": -0.73, "HSE06": -0.38, "DD-PBE0": -0.41, "HISS": -0.49, "HSE06, relaxed": -0.38}, "to_add_for_a_free_energy_eV": {"against": "0.01 bar of H₂O"}, "lowest_form_of_the_other_sort": {"it_is": "a whole molecule", "its_anions": [{"atom": "O", "its_metals_(and_how_many_O_each_has)": "Ga at 1.99 Å (6 O)", "Bader_charge_e": -1.28}], "hydrogen": [{"nearest_O_Å": 1.01, "next_O_Å": 1.54, "between_those_O_Å": 2.54, "nearest_O's_metals": "Ga at 1.99 Å (6 O)", "other_H_Å": 1.621, "Bader_charge_e": 0.65}, {"nearest_O_Å": 0.977, "next_O_Å": 1.82, "between_those_O_Å": 2.58, "nearest_O's_metals": "Ga at 1.99 Å (6 O)", "other_H_Å": 1.621, "Bader_charge_e": 0.63}], "from_the_chosen_site_Å": 3.88, "film's_change": {"furthest_move": "O by 0.33 Å"}, "atoms_within_3.5_Å_xyz": "O 0.00 0.00 0.00; H -0.96 -0.16 0.06; H 0.33 -0.27 -0.92; Ga 0.77 1.76 0.52; O 0.68 -0.69 -2.35; O -1.95 -1.33 1.04; O 2.39 0.60 0.85; O -0.90 2.60 0.30; Ga -0.64 -2.64 0.73; O 1.55 2.02 -1.36; O 1.06 -2.50 1.42; O 0.25 1.85 2.52; O -0.67 -2.96 -1.14; Ga -1.84 -0.39 2.65; O -2.76 -0.78 -1.63; In -1.32 -0.29 -3.09; Ga 0.82 -2.57 -2.12", "its_own_atoms'_wavenumbers_cm⁻¹": [3491, 2818, 1643, 1025, 814, 532, 419, 324, 230], "formation_energy_eV": {"r²SCAN": -0.59, "HSE06": -0.27, "DD-PBE0": -0.32, "HISS": -0.38, "HSE06, relaxed": -0.28}, "to_add_for_a_free_energy_eV": {"against": "0.01 bar of H₂O", "100 °C": 0.86}}}], "two_hydroxyls_over_the_whole_molecule_eV": {"r²SCAN": -0.14, "HSE06": -0.1, "DD-PBE0": -0.1, "HISS": -0.1, "HSE06, relaxed": -0.11}, "repeats": [{"method": "r²SCAN in VASP 6.6.1, with its usual PAW potentials (In_d, Ga_d, Zn, O and H), at 600 eV and at the same k-point and structures. Where a filled level lies within 0.5 eV of the conduction edge, the lower of a singlet and a triplet is taken. A charged cell's PBEsol start warns of BRMIX, as it begins from neutral atoms. The gases, the alignment, the gap and the edge are VASP's own, the last two from a run at Γ alone.", "cell's_gap_eV": 2.03, "formation_energy_by_charge_eV": {"0": -0.79}}], "note_on_the_runs": "A run of rough relaxations has up to four, with the time of all and the steps of the longest.", "run_times": ["rough r²SCAN relaxations of a search, in our DFT code, 52 runs (180 to 183 atoms): 88 to 2,555 s each on 4 vCPUs (AMD EPYC, Intel Xeon).", "relaxations with a learned potential, and not DFT (183 atoms): 7 s on one shared H100.", "r²SCAN relaxation and single point, in our DFT code, 3 runs (180 to 183 atoms): 396 to 432 s each on 8 vCPUs (Intel Xeon).", "single points in HSE06, DD-PBE0, HISS, with the search for lower states, in our DFT code, 3 runs (180 to 183 atoms): 43 to 66 s each on one H100.", "HSE06 relaxation and single point, in our DFT code, 3 runs (180 to 183 atoms): 23 to 56 s each on one H100.", "r²SCAN force constants by finite differences, in our DFT code, 3 runs (180 to 183 atoms): 331 to 1,549 s each on 8 vCPUs (AMD EPYC, Intel Xeon).", "the molecule H₂O in each method, with its modes, in our DFT code (3 atoms): 178 s on 8 vCPUs (AMD EPYC).", "single points in r²SCAN, HSE06, DD-PBE0, HISS, with the search for lower states, in our DFT code (180 atoms): 142 s on one H100.", "single points in HSE06, with the search for lower states, in our DFT code (180 atoms): 39 s on one H100."]}